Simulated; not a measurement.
{"formula": "RbLiHfS3", "space_group": "Cmcm", "property": "point defect", "of": {"defect": "Hf on Li's site"}, "method": {"name": "r²SCAN supercell at one k-point, searched from several starting structures in PBEsol, corrected for its size, and set against HSE06's band edges", "program": "VASP 6.6.1, with our DFT code for the band edges and the permittivity, and pydefect 0.10.1 for the correction"}, "notes": ["Charges from +3 to +1 were calculated, in a supercell of 60 atoms whose images lie 10.0 Å apart. There, at one mean-value k-point, away from Γ, VASP relaxed ten defect structures with PBEsol, and then, with r²SCAN, the best at each charge that the defect held. A relaxation stops, often at its first step in the second functional, once it is predicted to gain under 4 meV more in the first or 8 meV in the second, and that gain is counted. One that runs out of steps may have up to 50 meV left. The size correction (after Kumagai and Oba) uses a static permittivity of 7 to 42 by axis.", "Where Hf has a partly filled d or f shell, its levels are less sure, since r²SCAN misplaces such a shell.", "Each charge's spin was chosen at a k-point that splits degenerate levels, and in PBEsol unless another came close there, so a higher one may be the true one. Only the nearest neighbours are listed, so longer bonds may be left out. HSE06 often makes so wide a gap too narrow, by a few tenths of an eV or, in the widest, by over 2 eV, so levels may lie further from one edge or both than is given, and one just inside the true gap may be missed. The edges' error also passes into the formation energies of charged states, and of those with a shallow or localised carrier.", "The remaining notes are on the crystal's structure and ground state.", "The gap in r²SCAN is typically 20 to 30% too narrow, by our tests."], "caution": "Some of these results are doubtful; see the notes after them.", "values": {"host_band_gap_eV": 2.51, "stable_charges": null, "transition_levels": [{"charges": "+3/+2", "above_valence_band_eV": null, "below_conduction_band_eV": null}, {"charges": "+2/+1", "above_valence_band_eV": null, "below_conduction_band_eV": null}, {"charges": "+1/0", "above_valence_band_eV": null, "below_conduction_band_eV": null}], "formation_energy_with_fermi_level_at_valence_band_top_eV": {"+3": -4.44, "+2": null, "+1": -0.55, "0": null}, "formation_energy_with_fermi_level_in_mid_gap_eV": null, "growth_for_these_energies": {"favours_the_defect": "most", "chemical_potentials_from_elements_at_0_K_eV": {"Hf": -1.01, "Li": -1.04}, "in_equilibrium_with": ["the phases into which the crystal would decompose, in its place", "solid Li₂HfS₃ from Alexandria", "solid Rb₂HfS₃ from Alexandria", "solid Li₂S from the Materials Project", "solid RbHf₂S₄ (structure by analogy)"]}, "opposite_growth": {"chemical_potentials_from_elements_at_0_K_eV": {"Hf": -5.57, "Li": -2.18}, "in_equilibrium_with": ["the phases into which the crystal would decompose, in its place", "solid Li₂HfS₃ from Alexandria", "solid Rb₂HfS₃ from Alexandria", "solid Li₂S from the Materials Project", "solid Rb₂HfS₄ from the Materials Project"], "adds_to_formation_energy_eV": 3.42}, "unpaired_electrons": {"+3": 0, "+2": 1, "+1": 0}}, "structure": {"cell": {"a": 3.789, "b": 14.504, "c": 9.967}, "sites": [["Rb", "4c", 0, 0.2624, 0.25], ["Li", "4c", 0, 0.5432, 0.25], ["Hf", "4a", 0, 0, 0], ["S", "4c", 0, 0.9517, 0.25], ["S", "8f", 0, 0.3837, 0.5433]], "relaxed_in": "r²SCAN", "starting_structure": "a calculated one, made by putting other elements into a structure from the Materials Project or the Crystallography Open Database and relaxing it with the learned potential PET-OMat"}, "ground_state": {"method": "r²SCAN", "program": "our DFT code", "energy_above_hull_meV_per_atom": 6, "magnetic_order": "none"}, "notes_on_the_results": {"notes": ["Aligned by the mean electrostatic potential, HSE06's valence-band top lies 0.34 eV below r²SCAN's, and its conduction-band bottom 0.21 eV above r²SCAN's, whose gap is 1.96 eV with the supercell's settings. These values leave out spin–orbit coupling, which narrows the ground state's gap by 0.02 eV. Unless it is said below, a deep level stays put while those edges move, so its depth changes by that edge's shift.", "The charges' crossing (+3/+1) lies 1.95 eV above the valence-band top. The level (+1/0) isn't settled: at a charge of 0, its electron might trap itself in so polar a crystal, and no distortion that would trap it was calculated. It isn't known whether the defect can turn negative.", "At a charge of +3, it has 4 S at 2.37 Å, where Li had 4 S at 2.32 Å, and lies 0.3 Å off the site. At a charge of +1, it has 4 S at 2.40 to 2.48 Å, where Li had 4 S at 2.32 Å, and lies 0.4 Å off the site. At a charge of +2 the defect has the localised electron. 29% of its orbital is on one Hf, with 45% in all on four more Hf nearby. The first Hf's 6 bonds to S, of 2.36 to 3.38 Å, change by between −0.11 and +0.10 Å.", "These energies put the crystal 6 meV per atom above its competing phases of other formulas, which is within the functional's error, so it is taken as level with them, which narrows the chemical potentials' range or fixes them.", "The following capture's numbers are only for information, and aren't settled, since the energy of one of its two charges isn't. At a charge of +2 the defect can capture a hole from the valence-band top, which frees 1.72 eV. The atoms then move, by 2.5 amu^½ Å in mass-weighted distance, and give 0.51 eV to phonons, so the emission peaks at 1.21 eV. Of that relaxation, 0.28 eV is the correction for the cell's size, mostly for the ions' polarisation beyond it. The motion and its forces are only those within the cell. By the forces that set off that motion, the phonons' mean energy is 31 meV, and so the Huang–Rhys factor is 17. That makes the band 0.30 eV wide at half its height in the cold, and 0.40 eV at 300 K. The two states' parabolas cross 0.71 eV up, which is the classical barrier to capture without light. Any error in HSE06's gap passes into these energies.", "These further numbers aren't settled. With a calculated band mass of 0.58 free-electron masses, a hydrogen-like model would bind the electron at a charge of 0 by roughly 0.016 eV.", "At a charge of +2 the electron is loosely trapped. In our tests such ones came out up to 1.1 eV deeper than in HSE06, so that charge's energy and levels aren't settled. That charge may be the lowest in mid-gap, so the energy there isn't settled.", "These numbers aren't settled, and are only for information. The charges that came out stable are +3, +2, +1 and 0. With the Fermi level at the valence-band top, the formation energy came out at −2.73 eV at a charge of +2 and 1.95 eV or less at 0. A bound isn't a run's energy, but that of the next charge with a weakly bound carrier added. A localised carrier's energy is from an orbital of the distorted cell without it, and moves with its band edge from r²SCAN to HSE06. Counted from the valence-band top, the runs put the level (+3/+2) at 1.72 eV and the level (+2/+1) at 2.18 eV. In mid-gap the formation energy came out at −0.67 eV.", "With the Fermi level less than 1.48 eV above the valence-band top its energy is below zero, so it would form until it had pushed the Fermi level back.", "Another form of this crystal is 2 meV per atom lower, so this one may be unstable to a distortion that this supercell can't hold."], "on_the_method": {"known_error": "This sort of defect wasn't checked systematically, but donors' levels deeper than 0.1 eV were 0.4 eV from measured ones on average, and anion vacancies' 0.6 eV; formation energies were 0.5 eV off for Schottky and Frenkel pairs, nearly all in halides, and a like calculation of neutral oxygen vacancies was 0.8 eV off."}}, "run_times": {"this_property": ["Our DFT code, r²SCAN single point (12 atoms, 48 k-points): 9 s on 4 vCPUs (AMD EPYC).", "Our DFT code, HSE06 single point with band energies (12 atoms, 48 k-points, bands at 3 k-points): 77 s on 16 vCPUs (AMD EPYC).", "Our DFT code, r²SCAN single point with band energies (12 atoms, 80 k-points, bands at 4 k-points): 11 s on 4 vCPUs (AMD EPYC).", "Our DFT code, r²SCAN DFPT Γ-point phonons, permittivity and Born charges with their ground state (12 atoms, 81 k-points, 375-point k-mesh for the density and further k-points of its own for the field's response): 87 s on 16 vCPUs (AMD EPYC).", "pydefect, finite-size charge corrections, 18 runs: 2 to 7 s each on 4 vCPUs (Intel Xeon), summing to 49 s.", "Its runs, timed or not, include those on the perfect crystal, and any on an element, but not those behind its hull of competing phases."]}}